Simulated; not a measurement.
{"formula": "ZnTa2O6", "space_group": "P4_2/mnm", "property": "the electronic and static permittivities, Born charges and optical vibrations at Γ", "method": {"name": "the dielectric response, starting from the crystal as relaxed in r²SCAN+rVV10", "program": "our DFT code", "run_in": "r²SCAN+rVV10", "as_run": ["Our DFT code calculated the response to a field by perturbation theory in r²SCAN, and the vibrations at Γ from displacements in r²SCAN+rVV10, for the relaxed crystal."], "by_quantity": ["birefringence: r²SCAN, of the electrons alone, at long wavelengths; in size", "electronic permittivity: r²SCAN", "refractive index: r²SCAN, of the electrons alone, at long wavelengths"], "in_general": "Perturbation theory gives the electronic permittivity and, except in most magnets, the Born charges. Where it can't take the ground state's functional, another stands in. Harmonic vibrations give the ions' part. Against measurements, r²SCAN's electronic permittivity was typically 5% off (HSE06's 2%), at worst 31% high or 66% low, and the top frequency 3%. Across 120 crystals, r²SCAN's static permittivity was typically 4% off below 20, and 21% above. Our DFT code gives the electrons' response and force constants. A repeat uses VASP. Our own scripts take slopes where runs give only forces or Berry phases, impose symmetry and sum rules, find the modes, and apply Gonze and Lee's formulas.", "caveats": ["This is the trirutile form. The usual form is orthorhombic, so a measurement may be of that."]}, "notes": ["Our DFT code calculated the response to a field by perturbation theory in r²SCAN, and the vibrations at Γ from displacements in r²SCAN+rVV10, for the relaxed crystal."], "structure": {"cell": {"a": 4.724, "c": 9.177}, "sites": [["Zn", "2a", 0, 0, 0], ["Ta", "4e", 0, 0, 0.3322], ["O", "4f", 0.3101, 0.3101, 0], ["O", "8j", 0.2959, 0.2959, 0.3235]], "relaxed_in": "r²SCAN+rVV10", "starting_structure": "a calculated one from the Materials Cloud three-dimensional crystals database, as copied in the data set Massive Atomic Diversity"}, "values": {"electronic_permittivity": "5.1 (in r²SCAN)", "static_permittivity": 37.4, "refractive_index": "2.259 (in r²SCAN)", "birefringence": "0.079 (in r²SCAN)", "lowest_optical_vibration_at_Γ_in_cm⁻¹": 32, "highest_vibration_at_Γ_without_the_longitudinal_shift_in_cm⁻¹": 897, "highest_vibration_at_Γ_with_the_longitudinal_shift_in_cm⁻¹": 897}, "notes_on_the_results": {"notes": ["Electronic permittivity ε∞, with the ions held: 4.98 in the plane of a and b and 5.34 along c, with a mean of 5.10. Well below the gap and above the vibrations, the mean gives a refractive index of 2.259, and the birefringence is 0.079, with the higher index for a field along c.", "Born charges in e, as means over directions: Zn +2.64 (principal values +2.29, +2.80 and +2.84), Ta +7.29 (principal values +6.23, +7.78 and +7.87), O1 −2.69 (principal values −4.03, −2.78 and −1.25), O2 −2.97 (principal values −5.42, −2.13 and −1.35).", "Static permittivity, with the ions free and the cell held: 38.0 in the plane of a and b and 36.1 along c, with a mean of 37.4. Of the 32.3 that the ions add to the mean, 13.2 comes from the vibration at 205 cm⁻¹ (kinetic energy 70% O and 23% Ta), 8.51 from that at 269 cm⁻¹ (74% O and 25% Ta) and 4.02 from that at 162 cm⁻¹ (78% Zn and 13% O). The lowest vibration that adds 0.1 or more is at 97 cm⁻¹ (76% Zn and 22% Ta), and adds 0.43. The polar vibrations' mean frequency, weighted by what each adds and taken over inverse squares, is 214 cm⁻¹.", "Optical vibrations at Γ, without the longitudinal shift, run from 32 to 897 cm⁻¹, and number 51. The lowest one's kinetic energy is 99% Ta, and the highest one's 99% O. With the field that a long polar wave brings, the polar vibrations reach 888 cm⁻¹ at most, so the highest frequency is still the 897 of one that isn't polar."]}, "run_times": {"this_calculation": ["Our DFT code, r²SCAN+rVV10 finite-difference Γ-point phonons with their ground state (18 atoms, 75 k-points): 37 s on 16 vCPUs (AMD EPYC).", "Our DFT code, r²SCAN DFPT permittivity and Born charges with their ground state (18 atoms, 75 k-points, 75-point k-mesh for the density and further k-points of its own for the field's response): 7 s on 16 vCPUs (AMD EPYC).", "Together these used 12 vCPU-minutes."]}}